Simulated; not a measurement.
{"formula": "RhSi", "space_group": "P2_1/c", "property": "relaxed structure and ground state", "method": {"name": "r²SCAN-L", "program": "VASP 6.6.1", "in_general": "The crystal is relaxed with density functional theory in VASP, a plane-wave PAW code, using r²SCAN-L, a meta-GGA functional that takes the density's Laplacian in place of the orbitals' kinetic energy, with spin. DFT starts from a learned potential's guess (PET-MAD or PET-OMat) where that lies near the starting structure, and from the starting structure too where the guess goes far. A few collinear magnetic orders are tried wherever a moment survives, and the relaxation keeps the starting symmetry unless such an order lowers it. All this is at 0 K, for perfectly ordered crystals, without zero-point energy, spin–orbit coupling, a Hubbard U or long-range dispersion forces. VASP gives the energies, forces and stresses, and our own optimiser moves the atoms and the cell, with the stress corrected for the finite cutoff. With moments it converges badly in VASP at these settings. In our tests on 16 small magnets a tenth of its runs failed, and only four crystals had a result after four or more hours on 16 CPUs. Four elements that it doesn't take here converged in it to energies that seem too low by over 0.1 eV per atom, and a compound could do the same.", "caveats": ["In our tests this functional took one or more elements, which it isn't run on, to energies that seem too low by over 0.1 eV per atom. A compound could do the same."]}, "values": {"volume_Å3_per_atom": 13.51, "density_g_per_cm3": 8.05, "formation_energy_eV_per_atom": -0.677, "band_gap_eV": 0.0, "magnetic_order": "none"}, "structure": {"cell": {"a": 4.579, "b": 4.573, "c": 5.65, "beta": 114}, "sites": [["Rh", "4e", 0.1999, 0.1404, 0.3754], ["Si", "4e", 0.2816, 0.6446, 0.5481]], "relaxed_in": "r²SCAN-L", "starting_structure": "a measured one from the Crystallography Open Database", "before_relaxation": {"space_group": "P2_1/c", "cell": {"a": 4.588, "b": 4.568, "c": 5.535, "beta": 115.92}, "sites": [["Rh", "4e", 0.1994, 0.1499, 0.3994], ["Si", "4e", 0.303, 0.638, 0.606]]}}, "measured": ["Measured at an unlisted temperature: a = 4.588 Å, b = 4.568 Å, c = 5.535 Å and β = 115.92° (Schellenberg et al., Journal of the Less-Common Metals 109, 261, 1985; COD 1540903). The relaxed volume is 3.6% larger. In the measured cell, the relaxed fractional coordinates put every atom within 0.30 Å of its measured place."], "notes_on_the_results": {"notes": ["Relaxed RhSi: space group P2_1/c, 8 atoms in the primitive cell, 13.51 Å³ per atom, 8.05 g/cm³", "Neighbours: Rh has 6 Si at 2.41 to 2.61 Å and 6 Rh at 2.84 to 3.01 Å. Si has 6 Rh at 2.41 to 2.61 Å and 2 Si at 2.63 and 2.75 Å.", "DFT ends in this structure both from the starting structure and from a learned potential's guess.", "Formation energy: −0.677 eV per atom, from fcc Rh (space group Fm-3m) and Si (space group Fd-3m).", "Magnetism: no moments. No lower state came from starting with parallel spins.", "Band gap (r²SCAN-L): none, as the valence and conduction bands overlap, by at least 0.43 eV. The density of states at the Fermi level, averaged over about 0.1 eV, is 0.09 per eV per atom."]}, "run_times": {"this_calculation": ["VASP, r²SCAN-L single point, 3 runs (8 atoms, light settings): from 2.2 min (48 k-points, spin-polarised) to 3.2 min (216 k-points) on 4 vCPUs (AMD EPYC), summing to 7.8 min.", "VASP, r²SCAN-L single point, 2 runs (8 atoms): 2.1 min (216 k-points, spin-polarised, light settings) and 3.2 min (420 k-points) on 16 vCPUs (AMD EPYC).", "The learned potential PET-OMat, finite-difference Hessian to precondition DFT's relaxation, 2 runs (8 atoms): 13 s each on 4 vCPUs (AMD EPYC).", "VASP, r²SCAN-L relaxation, 2 runs (8 atoms): 4.9 min (72 k-points, 8 steps) and 5.9 min (192 k-points, 4 steps) on 16 vCPUs (Intel Xeon).", "VASP, r²SCAN-L single point with band energies (8 atoms, 420 k-points, bands at 1,298 k-points): 12 min on 16 vCPUs (Intel Xeon).", "Together these used 8.1 vCPU-hours."]}}